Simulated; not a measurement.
{"formula": "Pb2As3O6Br", "space_group": "P2_1/m", "property": "effective masses", "method": {"name": "r²SCAN without spin–orbit coupling or phonons, as the bare bands' conductivity masses, averaged over each edge's carriers at 300 K", "program": "The DFT code and BoltzTraP2 26.3.1"}, "notes": ["A carrier's mass is the harmonic mean over directions.", "The distance to the next band is the least at one k-point, among the states within 0.1 eV of the edge.", "Spin–orbit coupling on its heavy atoms can change the masses markedly.", "Coordinates of k are in the reciprocal axes of the conventional cell.", "The remaining notes are on the crystal's structure and ground state.", "The gap in r²SCAN is typically 20 to 30% too narrow, by our tests.", "With spin–orbit coupling a gap in r²SCAN is usually too narrow, so it needn't be nearer the real one than the gap without."], "caution": "Some of these results are doubtful; see the notes after them.", "structure": {"cell": {"a": 8.344, "b": 5.378, "c": 10.776, "beta": 107.48}, "sites": [["Pb", "2e", 0.0315, 0.25, 0.221], ["Pb", "2e", 0.157, 0.25, 0.6076], ["As", "2e", 0.6002, 0.25, 0.1845], ["As", "2e", 0.6037, 0.25, 0.8352], ["As", "2e", 0.7346, 0.25, 0.5831], ["O", "2e", 0.7655, 0.25, 0.7597], ["O", "2e", 0.7998, 0.25, 0.2977], ["O", "4f", 0.1185, 0.509, 0.4087], ["O", "4f", 0.4809, 0.0032, 0.7368], ["Br", "2e", 0.1919, 0.25, 0.9236]], "relaxed_in": "r²SCAN", "starting_structure": "a calculated one from the Materials Project"}, "values": {"electron_mass_mₑ": 1.0, "electron_masses_by_direction_mₑ": {"at 6° from c": 0.83, "along b": 0.9, "at 6° from the normal to the bc plane": 1.5}, "electron_density_of_states_mass_mₑ": 1.5, "effective_density_of_conduction_states_at_300_K_per_cm3": 4.4e+19, "conduction_bottom_at": "near k = (0.33, 0, −0.5)", "distance_to_the_next_conduction_band_eV": 0.04, "hole_mass_mₑ": 3.4, "hole_masses_by_direction_mₑ": {"at 8° from [10−1]": 2.2, "along b": 4.4, "at 7° from [101]": 5.1}, "hole_density_of_states_mass_mₑ": 5.2, "effective_density_of_valence_states_at_300_K_per_cm3": 2.9e+20, "valence_top_at": "near k = (0.39, 0, 0.28)", "distance_to_the_next_valence_band_eV": 0.12}, "ground_state": {"method": "r²SCAN", "program": "dft", "energy_above_hull_meV_per_atom": 0, "magnetic_order": "none"}, "notes_on_the_results": {"notes": ["HSE06 puts the valence top at zone-boundary point k = (0.5, 0, 0), so the holes' masses may differ from these."], "on_the_method": {"known_error": "We have no test on bands as narrow as its holes', whose masses depend strongly on the functional, and whose real carriers often hop as small polarons."}}, "run_times": {"this_property": ["r²SCAN single point with band energies, 6 runs (24 atoms, 24 k-points): from 9 s (bands at 12 k-points) to 58 s (bands at 320 k-points) on 16 vCPUs (AMD EPYC), summing to 3.1 min.", "r²SCAN single point with band energies (24 atoms, 24 k-points, bands at 2 k-points): 17 s on 4 vCPUs (AMD EPYC).", "BoltzTraP2, band interpolation and Boltzmann transport (24 atoms, 9 bands, 528 irreducible k-points): 15 s on 4 vCPUs (AMD EPYC).", "Together these used 52 vCPU-minutes."]}}